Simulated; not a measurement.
{"material": "AlN with Ca on 8.33% of the cation sites and Si on 8.33% of the cation sites, as a (0001) film at -2% biaxial strain", "series": ["AlN with 4 X on cation sites and 4 Si on cation sites, in a cell of 48 formula units, as a film at -2% strain: the element X changes", "AlN with 4 Ca on cation sites and 4 X on cation sites, in a cell of 48 formula units, as a film at -2% strain: the element X changes", "AlN with 4 Ca on cation sites and 4 Si on cation sites, in a cell of 48 formula units, as a film: the strain changes", "AlN with n Ca on cation sites and n Si on cation sites, in a cell of 48 formula units, as a film at -2% strain: the number n changes"], "method": "Plane-wave PAW DFT in our DFT code, with static nuclei, in a neutral periodic cell of 48 formula units, Al40Ca4Si4N48. Structures were searched with the learned potential PET-MAD, which also proposed the steps, and relaxed on r²SCAN+rVV10's forces at the k-point (¼, ¼, ¼). Values in r²SCAN, PBEsol and LDA are each relaxed again in that functional, on its own lattice, and HSE06's are single points on the r²SCAN+rVV10 structures. Energies, gaps and charges are taken on four k-points that include Γ, after a search for lower electronic states, which also tries spin in the main method, and in the others if the gap is narrow. A gap is between the last filled and the first empty level there, a defect's included. The smooth cutoff is centred at 570 eV, or 510 eV in HSE06. The film is a bulk cell with no surfaces, whose plane is held at this strain from the same composition's stress-free wurtzite phase (positive is tensile). Its height is free. The cations are in one fixed quasi-random arrangement. Coordinations are Hoppe's effective ones, with their weighted bond lengths. The dopants' and vacancies' sites aren't searched again in the reversed state, so it can differ in energy. Uniform reversal is a climbing elastic band on which the columns of atoms along c are held in step. The atoms are otherwise free. A barrier is its top over the starting state. That top wasn't tested for a second unstable direction, so a lower way may lie beside it. The polarisation is half the charge that a reversal moves along c, by Berry phases. Those phases, and the images' and the reversed state's energies, are at (¼, ¼, ¼). The steepest slope is the field along c at which the band's own path would run downhill throughout. Nothing is relaxed in a field, so it only estimates the intrinsic coercive field. Real films switch by nuclei and moving walls, at lower fields. The free path holds no atoms, and its barrier depends on the cell's size. It was searched with PET-MAD, on which its way between the saddles rests. The other methods have only the saddle that is highest in the main one.", "known_errors": ["The checks against measurements give mean differences, for r²SCAN+rVV10 unless another method is named. Our marks were set beforehand. A value's is in brackets, and changes between compositions or stresses have to be within 50% of their size, with 80% going the right way.", "The polarisation, against the remanent one of AlScN, AlBN, AlYN, AlGdN, GaScN and ZnMgO films: 7% off on 15 values (mark 10%); the changes are 37% off; 6 of 6 go the right way. This met our marks.", "The steepest slope of a uniform reversal's energy against its polarisation, in stress-free cells, against alloy films' coercive fields: 4.0 times as large on 9 values (mark 50%). This missed our marks. In clamped AlScN it's 6 times. Films switch by nuclei and moving walls.", "That slope's relative changes, against those of coercive fields: the changes are 39% off; 12 of 14 go the right way. This met our marks.", "Barriers have no measured values. Other dopants weren't checked, nor the effects of vacancies.", "VASP's r²SCAN+rVV10 differs by 1% on 6 barriers (of 228 meV per formula unit on average).", "In undoped crystals, on 24 barriers (of 409 meV per formula unit on average), the differences from the RPA are 3% for r²SCAN+rVV10, 4% for r²SCAN, 8% for PBEsol, 4% for LDA and 2% for HSE06.", "The free path is searched twice, the second time harder, and the lower sound one is kept. ", "Our DFT code warns that the Berry phases' mesh is coarse, but 2×2×4 k-points changed 7 polarisations by 0.2% at most.", "Another quasi-random arrangement of the dopants changed 12 uniform barriers by 4% on average, and 19 meV per formula unit at most."], "starting_state": {"r²SCAN+rVV10": {"a_A": 3.078, "c_A": 5.099, "c_over_a": 1.657, "mean_u": 0.3758, "least_and_most_buckling_of_a_column_A": [0.43, 0.76], "volume_per_cation_site_A3": 20.92, "by_element": {"Al": {"coordination": 3.9, "bond_A": 1.874, "bader_charge_e": 2.5}, "Ca": {"coordination": 4.0, "bond_A": 2.201, "bader_charge_e": 1.41}, "Si": {"coordination": 3.9, "bond_A": 1.773, "bader_charge_e": 3.15}, "N": {"coordination": 3.7, "bond_A": 1.866, "bader_charge_e": -2.46}}, "mean_stress_in_the_plane_GPa": -8.9}, "gap_eV": {"r²SCAN+rVV10": 3.74, "HSE06": 4.54}}, "uniform_reversal": {"by the layered hexagonal structure": {"motion": "Each buckled layer flattens, and buckles the other way.", "barrier_meV_per_formula_unit": {"r²SCAN+rVV10": 630.7, "r²SCAN": 629.9, "PBEsol": 582.6, "LDA": 597.6, "HSE06": 625.9}, "polarisation_uC_per_cm2": {"r²SCAN+rVV10": 142.3, "r²SCAN": 141.9, "PBEsol": 141.4, "LDA": 143.8}, "steepest_slope_as_a_field_there_and_back_MV_per_cm": {"r²SCAN+rVV10": [50.2, 50.4], "r²SCAN": [50.5, 49.7], "PBEsol": [46.1, 47.2], "LDA": [47.7, 49.2]}, "reversed_state's_energy_meV_per_formula_unit": {"r²SCAN+rVV10": 1.2, "r²SCAN": 1.3, "PBEsol": 1.2, "LDA": 1.1}, "r²SCAN+rVV10": {"anions'_mean_travel_against_the_cations_A": 1.267, "effective_charge_of_an_anion_over_that_travel_e": -2.93, "images": {"charge_switched_uC_per_cm2": [0.0, 4.7, 17.0, 39.9, 70.6, 105.1, 141.4, 180.7, 217.0, 247.5, 268.5, 279.8, 284.6], "energy_meV_per_formula_unit": [0.0, 20.0, 93.2, 237.9, 425.8, 575.6, 630.9, 568.5, 410.2, 230.5, 99.2, 25.1, 1.2], "largest_force_left_eV_per_A": 0.04}}, "top": {"r²SCAN+rVV10": {"a_A": 3.078, "c_A": 4.672, "c_over_a": 1.518, "mean_u": 0.5003, "least_and_most_buckling_of_a_column_A": [-0.02, 0.02], "volume_per_cation_site_A3": 19.16, "by_element": {"Al": {"coordination": 3.2, "bond_A": 1.783, "bader_charge_e": 2.52}, "Ca": {"coordination": 4.1, "bond_A": 2.098, "bader_charge_e": 1.33}, "Si": {"coordination": 3.3, "bond_A": 1.699, "bader_charge_e": 3.17}, "N": {"coordination": 3.1, "bond_A": 1.78, "bader_charge_e": -2.47}}, "mean_stress_in_the_plane_GPa": -44.3}, "gap_eV": {"r²SCAN+rVV10": 3.59, "HSE06": 4.28}}}}, "lowest_free_path_found": {"search": "PET-MAD relaxed 10 paths, towards 1 reversed state. The one that was kept, by its r²SCAN+rVV10 top, began as the route by the layered hexagonal structure, taken by single columns. It has 20 high summits in PET-MAD, of which r²SCAN+rVV10 refined 1.", "barrier_meV_per_formula_unit": {"r²SCAN+rVV10": 88.1, "r²SCAN": 86.8, "PBEsol": 84.0, "LDA": 85.7, "HSE06": 88.2}, "r²SCAN+rVV10": {"barrier_eV_per_cell": 4.23, "barrier_over_the_lowest_uniform_one": 0.14, "columns_at_the_top": {"under a fifth of the way": 2, "on their way": 1, "over four fifths of the way": 21}}, "top": {"r²SCAN+rVV10": {"a_A": 3.078, "c_A": 5.118, "c_over_a": 1.663, "mean_u": 0.6051, "least_and_most_buckling_of_a_column_A": [-0.73, 0.54], "volume_per_cation_site_A3": 20.99, "by_element": {"Al": {"coordination": 3.9, "bond_A": 1.87, "bader_charge_e": 2.5}, "Ca": {"coordination": 4.0, "bond_A": 2.191, "bader_charge_e": 1.39}, "Si": {"coordination": 3.7, "bond_A": 1.758, "bader_charge_e": 3.12}, "N": {"coordination": 3.7, "bond_A": 1.863, "bader_charge_e": -2.46}}, "mean_stress_in_the_plane_GPa": -10.6}, "gap_eV": {"r²SCAN+rVV10": 3.49, "HSE06": 4.31}}}, "changes": {"from": "AlN with Ca on 8.33% of the cation sites and Si on 8.33% of the cation sites, as a (0001) film at 0% biaxial strain", "the barrier to uniform reversal by the layered hexagonal structure, in meV per formula unit": {"r²SCAN+rVV10": 163.6, "r²SCAN": 157.9, "PBEsol": 163.3, "LDA": 171.6, "HSE06": 162.1, "methods_agree_on_the_sign": "yes"}, "the barrier on the lowest free path found, in meV per formula unit": {"r²SCAN+rVV10": 7.7, "r²SCAN": 9.5, "PBEsol": 7.4, "LDA": 6.1, "HSE06": 11.3, "methods_agree_on_the_sign": "yes"}, "the polarisation that reverses by the layered hexagonal structure, in μC/cm²": {"r²SCAN+rVV10": 9.5, "r²SCAN": 9.4, "PBEsol": 9.7, "LDA": 10.0, "methods_agree_on_the_sign": "yes"}}, "r²SCAN+rVV10_structure_at_the_top_by_the_layered_hexagonal_structure": {"cell_A": [[9.234, 0.0, 0.0], [0.0, 10.662, 0.0], [0.0, 0.0, 9.343]], "fractional_positions": {"Al": "0.0044 0.0010 0.9882; 0.1651 0.2455 0.9890; 0.9944 0.1701 0.2189; 0.1687 0.4228 0.2047; 0.9969 0.0025 0.4493; 0.1606 0.2600 0.4477; 0.9941 0.1672 0.7180; 0.1575 0.4034 0.7336; 0.0018 0.5006 0.9654; 0.1636 0.7544 0.9566; 0.0020 0.6656 0.2247; 0.1690 0.9122 0.2300; 0.0011 0.4983 0.4723; 0.1644 0.7423 0.4838; 0.9953 0.6620 0.7153; 0.1559 0.9221 0.7086; 0.3293 0.9980 0.9822; 0.4916 0.2550 0.9893; 0.3310 0.1680 0.2293; 0.4990 0.4279 0.2102; 0.5000 0.2576 0.4461; 0.3220 0.1576 0.7095; 0.3306 0.4982 0.9310; 0.5048 0.7447 0.9541; 0.5018 0.9102 0.2204; 0.5019 0.7443 0.4827; 0.5057 0.9292 0.7162; 0.8352 0.2590 0.9687; 0.6656 0.1722 0.2076; 0.6719 0.0023 0.4585; 0.8291 0.2490 0.4676; 0.6700 0.1615 0.7284; 0.8395 0.4168 0.7155; 0.6682 0.5048 0.9438; 0.8362 0.7417 0.9690; 0.8314 0.9145 0.2076; 0.6677 0.4983 0.4941; 0.8384 0.7565 0.4680; 0.6792 0.6753 0.6970; 0.8411 0.9162 0.7293", "Ca": "0.3391 0.0000 0.4683; 0.5104 0.3948 0.7266; 0.3356 0.6786 0.7306; 0.6629 0.0011 0.9683", "Si": "0.3356 0.6619 0.2072; 0.3306 0.4981 0.5061; 0.8325 0.4213 0.2223; 0.6678 0.6627 0.2450", "N": "0.9998 0.0011 0.2190; 0.1620 0.2560 0.2146; 0.9980 0.1710 0.4557; 0.1731 0.4264 0.4635; 0.9968 0.0070 0.7186; 0.1599 0.2425 0.7224; 0.9942 0.1684 0.9813; 0.1669 0.4143 0.9708; 0.9920 0.4953 0.2201; 0.1793 0.7406 0.2199; 0.9978 0.6617 0.4570; 0.1460 0.9023 0.4561; 0.0031 0.4978 0.7183; 0.1397 0.7613 0.7210; 0.0042 0.6630 0.9830; 0.1649 0.9164 0.9830; 0.3333 0.0004 0.2203; 0.4975 0.2603 0.2204; 0.3284 0.1926 0.4547; 0.4928 0.4283 0.4642; 0.3280 0.9905 0.7310; 0.4955 0.2085 0.7159; 0.3312 0.1657 0.9849; 0.4985 0.4248 0.9759; 0.3312 0.5084 0.2253; 0.5011 0.7291 0.2267; 0.3338 0.6551 0.4688; 0.5261 0.8992 0.4386; 0.3155 0.4869 0.7111; 0.5293 0.7670 0.7124; 0.3318 0.6628 0.9706; 0.4774 0.8984 0.9985; 0.6691 0.0044 0.2177; 0.8315 0.2658 0.2211; 0.6635 0.1705 0.4526; 0.8338 0.4161 0.4672; 0.6781 0.9991 0.7067; 0.8297 0.2531 0.7164; 0.6657 0.1951 0.9819; 0.8342 0.4242 0.9706; 0.6766 0.5036 0.2259; 0.8246 0.7434 0.2281; 0.6726 0.6625 0.4586; 0.8356 0.9195 0.4599; 0.6882 0.5140 0.7130; 0.8406 0.7527 0.7095; 0.6687 0.6651 0.9835; 0.8553 0.9020 0.9771"}}, "run_times": ["one route's r²SCAN+rVV10 relaxations and elastic bands in our DFT code, with starts and steps from PET-MAD (96 atoms): 747 s on 8 vCPUs (AMD EPYC).", "a search for paths with PET-MAD, and its r²SCAN+rVV10 saddles in our DFT code, 2 runs (96 atoms): 2,381 to 5,616 s each on 16 vCPUs (AMD EPYC).", "r²SCAN+rVV10 single points in our DFT code, with a search for lower electronic states and Bader charges (96 atoms): 360 s on 8 vCPUs (AMD EPYC).", "the phases, bands and saddle relaxed again in r²SCAN, in our DFT code, with steps from PET-MAD (96 atoms): 852 s on 8 vCPUs (AMD EPYC).", "r²SCAN single points in our DFT code, with a search for lower electronic states (96 atoms): 50 s on 8 vCPUs (AMD EPYC 9755).", "the phases, bands and saddle relaxed again in PBEsol, in our DFT code, with steps from PET-MAD (96 atoms): 714 s on 8 vCPUs (AMD EPYC).", "PBEsol single points in our DFT code, with a search for lower electronic states (96 atoms): 40 s on 8 vCPUs (AMD EPYC).", "the phases, bands and saddle relaxed again in LDA, in our DFT code, with steps from PET-MAD (96 atoms): 1,008 s on 8 vCPUs (Intel Xeon).", "LDA single points in our DFT code, with a search for lower electronic states (96 atoms): 31 s on 8 vCPUs (AMD EPYC 9755).", "HSE06 single points in our DFT code, with a search for lower electronic states (96 atoms): 22 s on one H100.", "r²SCAN+rVV10 single points in our DFT code, with a search for lower electronic states and Berry phases (96 atoms): 333 s on 8 vCPUs (Intel Xeon).", "r²SCAN single points in our DFT code, with a search for lower electronic states and Berry phases (96 atoms): 120 s on 8 vCPUs (AMD EPYC).", "PBEsol single points in our DFT code, with a search for lower electronic states and Berry phases (96 atoms): 150 s on 8 vCPUs (AMD EPYC).", "LDA single points in our DFT code, with a search for lower electronic states and Berry phases (96 atoms): 69 s on 8 vCPUs (AMD EPYC)."]}